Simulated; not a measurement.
{"formula": "CuAs2O4", "space_group": "P4_2/mbc", "property": "relaxed structure and ground state", "method": {"name": "vdW-DF-cx", "program": "VASP 6.6.1", "in_general": "The crystal is relaxed with density functional theory in VASP, a plane-wave PAW code, using vdW-DF-cx, a nonlocal van der Waals functional, with spin. DFT starts from a learned potential's guess (PET-MAD or PET-OMat) where that lies near the starting structure, and from the starting structure too where the guess goes far. A few collinear magnetic orders are tried wherever a moment survives, and the relaxation keeps the starting symmetry unless such an order lowers it. All this is at 0 K, for perfectly ordered crystals, without zero-point energy, spin–orbit coupling or a Hubbard U. VASP gives the energies, forces and stresses, and our own optimiser moves the atoms and the cell, with the stress corrected for the finite cutoff."}, "caution": "Some of these results are doubtful; see the notes after them.", "structure": {"cell": {"a": 8.617, "c": 5.561}, "sites": [["Cu", "4d", 0, 0.5, 0.25], ["As", "8h", 0.1587, 0.2016, 0], ["O", "8g", 0.2015, 0.7015, 0.25], ["O", "8h", 0.1278, 0.4065, 0]], "relaxed_in": "vdW-DF-cx", "starting_structure": "a measured one from the Crystallography Open Database", "before_relaxation": {"space_group": "P4_2/mbc", "cell": {"a": 8.592, "c": 5.573}, "sites": [["Cu", "4d", 0, 0.5, 0.25], ["As", "8h", 0.1613, 0.2008, 0], ["O", "8g", 0.2034, 0.7034, 0.25], ["O", "8h", 0.1246, 0.4029, 0]]}}, "values": {"volume_Å3_per_atom": 14.75, "density_g_per_cm3": 4.46, "formation_energy_eV_per_atom": -1.038, "band_gap_eV": 0.7, "least_direct_gap_eV": 1.08, "magnetic_order": "ferromagnetic", "net_spin_moment_μB_per_formula_unit": 1.0, "largest_atomic_spin_moment_μB": 0.62}, "measured": ["Measured at an unlisted temperature: a = 8.592 Å and c = 5.573 Å (Pertlik, Mineralogy and Petrology, 1975; COD 9009582). The relaxed volume is 0.4% larger. In the measured cell, the relaxed fractional coordinates put every atom within 0.05 Å of its measured place."], "notes_on_the_results": {"notes": ["Relaxed CuAs₂O₄: space group P4_2/mbc, 28 atoms in the primitive cell, 14.75 Å³ per atom, 4.46 g/cm³", "Neighbours: Cu has 6 O (4 at 1.95 and 2 at 2.46 Å) [CuO₆ octahedron, uneven bonds, angles 84 to 96°]. As has 3 O (1 at 1.79 and 2 at 1.84 Å) [AsO₃ trigonal pyramid]. O1 has 2 As at 1.84 Å (125° apart) and 1 Cu at 2.46 Å. O2 has 1 As at 1.79 Å and 2 Cu at 1.95 Å. The shortest Cu–Cu distance is 2.78 Å.", "Formation energy: −1.038 eV per atom, from fcc Cu (space group Fm-3m), grey As (space group R-3m) and O₂ molecules.", "Magnetism: undecided, since the lowest states are too close to rank with confidence. One has opposed spins and no net moment, and the results here are for another, which is ferromagnetic, with a net moment of 1.00 μB per formula unit (μ₀M = 0.113 T). The moments within atomic spheres, whose radii are about 0.4 of each atom's shortest bond and so grow with it, are Cu 0.62, O2 0.16 μB.", "This is the lowest state found from 11 collinear starts. On the structure relaxed from parallel spins, rougher runs with fewer k-points give the states these energies in meV per Cu, by the share of Cu–Cu pairs that are opposed: parallel, 0; half at 2.78 Å and half at 6.09 Å, +1.1; half at 2.78 Å and none at 6.09 Å, +3.5; half at 2.78 Å and all at 6.09 Å, +3.7; all at 2.78 Å and all at 6.09 Å, +11.2. With each relaxed and with the full k-points, the best other state lies 1.3 meV per Cu higher. The gap depends on the order: in vdW-DF-cx and on the same k-points, the other state, with opposed spins and no net moment, has a gap that is 0.18 eV wider. The list leaves out further states, from +4.0 up.", "Band gap (vdW-DF-cx): 0.70 eV, from the top of the valence bands at M in the majority spin to the bottom of the conduction bands at A in the other. The least direct gap within one spin is 1.08 eV, at a point near k = (0, 0, 0.39). Here k is in the reciprocal axes of the conventional cell."]}, "run_times": {"this_calculation": ["VASP, vdW-DF-cx single point, 15 runs: from 61 s (28 atoms, 24 k-points, light settings) to 13 min (56 atoms, 18 k-points, spin-polarised, light settings) on 32 vCPUs, summing to 81 min.", "The learned potential PET-OMat, finite-difference Hessian to precondition DFT's relaxation, 8 runs: from 7 s (28 atoms) to 16 s (56 atoms) on 4 vCPUs (AMD EPYC), summing to 92 s.", "VASP, vdW-DF-cx relaxation, 8 runs (spin-polarised): from 11 min (28 atoms, 64 k-points, 3 steps) to 59 min (56 atoms, 3×3×3 k-mesh, 5 steps) on 32 vCPUs, summing to 4.2 h.", "VASP, vdW-DF-cx single point with band energies (28 atoms, 64 k-points, bands at 99 k-points, spin-polarised): 19 min on 32 vCPUs (AMD EPYC).", "Together these used 188 vCPU-hours."]}}